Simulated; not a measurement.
{"material": "amorphous Si₅₅C₂₀H₁₈N₇ at 2.066 g/cm³", "family": "covalent amorphous films", "design": {"base": "Si", "second": "N", "second_percent": 7, "third": "C", "third_percent": 20, "fourth": "H", "fourth_percent": 18, "packing": 86}, "nominal_atomic_percent": {"C": 20.0, "H": 18.0, "N": 7.0, "Si": 55.0}, "method": "One cell of this glass, which learned potentials quenched from the melt and DFT then relaxed. One cell's values scatter about the glass's. Springs hindered gas molecules from forming while it was hot, and where there is Si they also hinder any O from bonding to C or H. The density is an input. So fast a quench leaves far more dangling bonds than a real film has, and the composition may really crystallise or unmix. VASP then calculated the cells in r²SCAN+rVV10 at one k-point, without spin. A cell counts as relaxed if no force is over 0.15 eV/Å. A learned potential proposes how the ions follow a strain or a field, and directions in which it slides are pinned. That can leave one cell's modulus a fifth too high. The moduli are Voigt's averages, an upper bound. Neighbours are counted within 0.4 Å of the sum of their covalent radii but not across four-membered rings, and their means are over the atoms other than hydrogen. The mean bond length averages each kind of bond's median, and leaves out bonds to hydrogen. The formation energy is from the elements' crystals and molecules, whose runs had their own cutoff and k-meshes, with no correction. The electrons' responses are plain r²SCAN's. The spectrum is of independent electrons on a finer mesh, with the empty bands raised by HSE06's shift. The index is at 633 nm, from ε∞ in a finite field, with that spectrum's dispersion. A defect's absorption can pull a cell's index below √ε∞.", "check_against_measurements": {"summary": "Against measurements on deposited films, at their measured densities, this method's mean error, and its root-mean-square error in a change, were: Young's modulus 15% high and 31% (9 cases, and 4 with no value); index 31% high and 76% (10 cases, and 7 with no value); dielectric constant κ 4% low and 23% (13 cases, and 1 with no value). Over amorphous materials of all sorts, they were 1% high and 2% for 50 bond lengths, and 1% high and 13% for 53 coordination numbers. The index did no better than predicting no change. No formation energy or thermal conductivity was compared.", "properties": {"Young's modulus": {"bar": "missed, with an error in a change of 31%, against a bar of 22% and 143% for predicting no change", "least_change_taken_as_resolved": "37%"}, "dielectric constant κ": {"bar": "missed, with an error in a change of 23%, against a bar of 15% and 40% for predicting no change", "least_change_taken_as_resolved": "27%"}, "mean bond length": {"bar": "missed, with an error in a change of 2.7% among films, against a bar of 2% and 22% for predicting no change", "least_change_taken_as_resolved": "4%"}, "mean coordination number": {"bar": "missed, with an error in a change of 13% (15% among films), against a bar of 10% and 69% for predicting no change", "least_change_taken_as_resolved": "17%"}}, "failed": {"refractive index": "an error in a change of 76%, against a bar of 3.5% and 18% for predicting no change"}}, "atoms_in_the_cell": {"C": 23, "H": 20, "N": 8, "Si": 62}, "density_g_per_cm3": 2.066, "youngs_modulus_gpa": 94.31, "mean_coordination": 3.839, "mean_bond_length_angstrom": 2.035, "formation_energy_ev_per_atom": 0.052, "pressure_gpa": -2.712, "bulk_modulus_gpa": 49.872, "shear_modulus_gpa": 39.799, "electronic_dielectric_constant": 7.519, "hse06_gap_between_levels_at_gamma_ev": 1.072, "failures": [], "structure_from_the_learned_potential": {"cubic_cell_side_angstrom": 12.0, "positions_angstrom": {"C": [[0.412, 11.501, 8.978], [2.204, 4.178, 10.656], [9.545, 10.388, 9.305], [11.351, 2.846, 11.079], [11.508, 6.044, 5.908], [8.749, 4.438, 10.449], [11.589, 5.854, 10.695], [0.131, 1.461, 1.695], [3.228, 0.585, 8.344], [10.617, 4.284, 8.222], [0.969, 2.49, 8.446], [7.151, 9.792, 11.378], [3.132, 5.691, 1.128], [9.845, 5.862, 0.965], [11.046, 7.609, 8.297], [9.883, 9.068, 0.919], [11.876, 9.059, 10.779], [0.377, 10.256, 1.863], [0.637, 7.378, 1.029], [10.692, 7.792, 3.257], [9.894, 1.505, 9.347], [7.642, 7.669, 1.525], [8.939, 7.502, 10.478]], "H": [[0.651, 9.367, 4.444], [4.132, 2.189, 10.988], [4.314, 3.724, 6.128], [2.448, 0.087, 2.329], [3.925, 3.962, 3.164], [2.498, 8.659, 2.704], [6.998, 5.994, 6.353], [2.524, 9.181, 0.394], [8.624, 3.505, 4.448], [3.883, 6.228, 3.788], [5.149, 8.307, 2.915], [5.162, 3.847, 1.113], [7.766, 5.159, 2.743], [3.419, 11.06, 11.737], [6.934, 8.571, 8.873], [2.568, 7.958, 4.832], [2.07, 6.972, 10.809], [1.452, 3.22, 3.383], [10.625, 10.523, 3.949], [0.86, 0.103, 4.092]], "N": [[10.716, 4.856, 3.47], [2.532, 5.722, 6.001], [1.223, 6.132, 3.492], [2.769, 2.772, 1.16], [0.466, 4.433, 1.25], [1.668, 1.217, 10.997], [1.132, 5.544, 8.309], [11.115, 11.788, 11.532]], "Si": [[10.29, 8.648, 9.679], [8.978, 8.61, 2.621], [3.829, 4.109, 1.692], [8.002, 5.852, 1.446], [11.989, 10.9, 7.198], [0.078, 1.242, 11.806], [7.562, 11.81, 4.432], [8.073, 6.076, 7.381], [3.548, 0.525, 6.57], [7.661, 9.5, 4.317], [8.492, 0.54, 2.368], [10.82, 7.444, 1.448], [2.625, 6.525, 4.472], [8.39, 8.505, 11.971], [11.525, 6.267, 4.069], [11.536, 5.824, 8.874], [11.176, 4.186, 6.382], [9.044, 8.997, 5.994], [0.973, 11.937, 2.42], [11.552, 9.479, 3.449], [9.75, 5.883, 11.103], [11.27, 10.174, 0.29], [6.279, 0.936, 1.376], [5.595, 6.386, 10.694], [2.973, 4.128, 6.614], [11.28, 2.755, 9.127], [8.34, 1.869, 8.32], [10.687, 11.8, 9.806], [1.206, 9.862, 9.641], [1.255, 2.917, 1.953], [1.996, 4.074, 8.764], [8.761, 4.21, 8.544], [1.486, 5.94, 1.785], [6.451, 10.834, 7.82], [1.642, 0.914, 9.208], [10.366, 2.084, 2.354], [3.658, 10.186, 10.553], [4.685, 11.782, 9.083], [6.749, 0.897, 9.78], [6.531, 1.672, 3.536], [7.194, 2.243, 11.702], [8.017, 0.231, 6.682], [7.721, 10.714, 9.831], [10.12, 7.099, 6.734], [7.409, 7.216, 9.286], [5.452, 8.739, 11.515], [1.03, 2.651, 6.543], [10.676, 4.426, 1.807], [6.902, 10.763, 1.019], [2.763, 2.507, 11.439], [1.176, 6.416, 6.815], [6.068, 8.657, 1.812], [1.206, 0.392, 5.806], [9.456, 2.673, 10.925], [0.545, 7.372, 11.222], [0.41, 4.332, 11.404], [0.647, 8.583, 7.684], [7.14, 4.631, 11.543], [1.629, 8.9, 1.532], [10.12, 3.464, 4.381], [3.243, 5.663, 11.333], [9.619, 10.693, 7.401]]}}, "structure_relaxed_by_dft": {"cubic_cell_side_angstrom": 12.0, "positions_angstrom": {"C": [[0.408, 11.504, 8.922], [2.21, 4.198, 10.642], [9.557, 10.384, 9.301], [11.383, 2.842, 11.08], [11.418, 6.111, 5.932], [8.75, 4.4, 10.519], [11.595, 5.858, 10.703], [0.188, 1.491, 1.68], [3.255, 0.526, 8.195], [10.568, 4.274, 8.24], [0.979, 2.49, 8.412], [7.101, 9.684, 11.332], [3.144, 5.707, 1.125], [9.878, 5.874, 0.993], [10.964, 7.622, 8.298], [9.907, 9.096, 0.907], [11.901, 9.063, 10.771], [0.404, 10.292, 1.872], [0.672, 7.404, 1.018], [10.744, 7.846, 3.262], [9.906, 1.497, 9.367], [7.708, 7.682, 1.648], [8.926, 7.474, 10.539]], "H": [[0.739, 9.372, 4.435], [4.176, 2.209, 10.923], [4.264, 3.816, 6.061], [2.495, 0.097, 2.392], [3.939, 3.975, 3.152], [2.524, 8.687, 2.695], [6.897, 5.928, 6.448], [2.557, 9.255, 0.375], [8.615, 3.549, 4.397], [3.886, 6.159, 3.804], [5.038, 8.03, 2.763], [5.218, 3.862, 1.095], [7.838, 5.169, 2.857], [3.307, 11.071, 11.482], [6.883, 8.477, 8.932], [2.668, 8.002, 4.802], [2.107, 6.989, 10.769], [1.532, 3.239, 3.374], [10.672, 10.523, 4.04], [0.836, 0.143, 4.07]], "N": [[10.753, 4.912, 3.481], [2.462, 5.774, 6.002], [1.233, 6.187, 3.503], [2.817, 2.789, 1.119], [0.497, 4.46, 1.257], [1.709, 1.229, 10.935], [1.079, 5.553, 8.297], [11.176, 11.792, 11.508]], "Si": [[10.262, 8.651, 9.704], [9.081, 8.68, 2.631], [3.882, 4.124, 1.679], [8.054, 5.861, 1.556], [11.959, 10.896, 7.137], [0.131, 1.247, 11.772], [7.594, 11.997, 4.44], [7.99, 5.982, 7.457], [3.532, 0.318, 6.409], [7.657, 9.673, 4.188], [8.602, 0.708, 2.477], [10.854, 7.469, 1.452], [2.642, 6.554, 4.473], [8.356, 8.502, 0.024], [11.533, 6.32, 4.095], [11.481, 5.825, 8.877], [11.121, 4.227, 6.394], [8.445, 9.006, 6.275], [1.015, 11.972, 2.404], [11.615, 9.517, 3.471], [9.749, 5.868, 11.137], [11.296, 10.192, 0.28], [6.503, 0.684, 1.436], [5.59, 6.37, 10.865], [2.915, 4.17, 6.567], [11.289, 2.745, 9.128], [8.326, 1.812, 8.353], [10.7, 11.799, 9.785], [1.192, 9.837, 9.554], [1.32, 2.939, 1.939], [1.976, 4.1, 8.75], [8.715, 4.146, 8.611], [1.507, 5.967, 1.798], [6.652, 10.572, 7.72], [1.68, 0.895, 9.123], [10.427, 2.144, 2.356], [3.633, 10.175, 10.333], [4.759, 11.665, 8.848], [6.747, 0.86, 9.801], [6.532, 1.807, 3.465], [7.206, 2.107, 11.758], [8.051, 0.237, 6.692], [7.719, 10.687, 9.842], [9.932, 7.129, 6.781], [7.381, 7.159, 9.387], [5.354, 8.805, 11.379], [0.992, 2.713, 6.513], [10.731, 4.462, 1.828], [6.213, 10.401, 0.886], [2.805, 2.512, 11.395], [1.104, 6.451, 6.823], [6.343, 8.692, 2.489], [1.187, 0.439, 5.801], [9.466, 2.635, 10.96], [0.551, 7.374, 11.217], [0.428, 4.337, 11.398], [0.575, 8.587, 7.638], [7.158, 4.556, 11.678], [1.672, 8.937, 1.512], [10.11, 3.533, 4.372], [3.239, 5.659, 11.328], [9.631, 10.689, 7.35]]}}, "run_times": ["melt and quenches on learned NEPs in LAMMPS, and an anneal on PET-MAD-S 1.6, 6 runs (111 to 113 atoms): 5,145 to 5,403 s each on 4 vCPUs (AMD EPYC).", "r²SCAN+rVV10 relaxation in VASP, 6 runs (111 to 113 atoms): 563 to 923 s each on 16 vCPUs (AMD EPYC, Intel Xeon).", "r²SCAN response to a field in VASP, 4 runs (111 to 113 atoms): 1,235 to 2,557 s each on 16 vCPUs (AMD EPYC, Intel Xeon).", "r²SCAN+rVV10 force constants in VASP, 4 runs (111 to 113 atoms): 581 to 975 s each on 16 vCPUs (AMD EPYC, Intel Xeon).", "r²SCAN+rVV10 elastic constants in VASP, 6 runs (111 to 113 atoms): 910 to 1,923 s each on 16 vCPUs (AMD EPYC, Intel Xeon).", "HSE06 levels in VASP, 4 runs (111 to 113 atoms): 91 to 169 s each on 16 vCPUs (AMD EPYC).", "r²SCAN optical spectrum in VASP, 4 runs (111 to 113 atoms): 462 to 964 s each on 16 vCPUs (AMD EPYC, Intel Xeon).", "r²SCAN response to a field in VASP (again, by damped steps, as the Born charges had missed their sum rule) (111 atoms): 11,716 s on 16 vCPUs (AMD EPYC)."]}